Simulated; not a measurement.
{"material": "amorphous SiO₂/largely crystalline HfO₂ with an oxide layer of 75% Ta and 25% P", "family": "dipole layers between amorphous silica and largely crystalline hafnia", "design": {"dopant": "Ta", "codopant": "P", "share": 25}, "added_cations_1e14_per_cm2": {"P": 1.81, "Ta": 5.44}, "method": "Learned potentials made this structure. NEP89 quenched the two films, and PET-MAD relaxed them, and then, with every mass set to 25 u, melted the middle of the stack at 5000 K, held it at 3200 K for 4.5 ps, cooled it to 1400 K in 9 ps and then to 100 K, and relaxed it. r²SCAN at 500 eV (PAW, Γ point, dipole correction) then relaxed it for up to 12 steps, towards 0.12 eV/Å. Atoms tagged 0 stayed where the potentials put them, and those tagged 2 moved as one body. The undoped stacks' and crystalline oxides' values were calculated beforehand in the DFT code, with the same PAW files. A threshold shift is the vacuum step of a blank, which is the same stack with a layer of HfO₂, less this stack's. In trials with P alone, no chain of bonds joined the silica to the hafnia in 3 of 16 cells. The shift of such a cell is that of two separate faces with the oxide between them, and not of a bonded gate stack.", "check_against_measurements": "This method missed its check: for six elements, differences between mean shifts were 0.32 V off, where 0.25 was allowed and predicting no change gives 0.44. That supports a large change's direction, and not its size. The other quantities are unchecked.", "limits": "There is no silicon channel, gate metal or fixed charge, and the layer was put at the interface by hand. The potentials have no explicit long-range electrostatics. PET-MAD's energies favour large dipoles more than r²SCAN's do, so it probably exaggerates differences between layers. The slab's free faces can set its gap. The melt's height is fixed by an assumed volume for each oxide, which the added thickness mostly repeats.", "note": "This is one small glass. Its step scatters from glass to glass by 0.6 to 1.2 V, depending on the layer, so only the mean of many is a prediction. A state's shares are as the DFT code divides it among the atoms, and another division would give other shares.", "zero_of_the_shifts": "The blank only adds HfO₂ to HfO₂, which should shift nothing, yet its vacuum step lies 0.26 ± 0.05 V from that of the stack with no layer, for an unknown cause. So the zero of these shifts is unsure by about that much, and those from the blank were mostly more negative than the measured ones. This layer's mean shift is negative from the blank and positive from the stack with no layer, so the calculation doesn't show which way it moves a threshold.", "threshold_shift_of_all_cells_V": {"mean": -0.209, "standard_error": 0.077, "cells": 125, "mean_from_the_stack_with_no_layer": 0.042}, "r2SCAN": {"vacuum_step_hafnia_less_silica_eV": -1.694, "slab_gap_eV": 3.691, "highest_filled_state_shares": {"O": 0.94, "Si": 0.0, "Hf": 0.04, "Ta": 0.01, "P": 0.0}, "lowest_empty_state_shares": {"O": 0.33, "Si": 0.01, "Hf": 0.03, "Ta": 0.63, "P": 0.0}, "threshold_shift_V": 0.898, "largest_force_left_eV_per_angstrom": 0.108, "dopants": {"P": {"effective_coordination_number": 3.85, "oxygen_bond_angstrom": 1.536, "share_of_its_oxygens_on_Si": 0.0, "share_of_its_oxygens_on_Hf": 0.75}, "Ta": {"effective_coordination_number": 4.39, "oxygen_bond_angstrom": 1.899, "share_of_its_oxygens_on_Si": 0.35, "share_of_its_oxygens_on_Hf": 0.35}}, "Si_O_Si_bridges": 44, "oxygens_on_one_Si": 8, "O_O_bonds": 0}, "structure_from_the_learned_potentials": {"cell_angstrom": [10.5, 10.5, 30.0], "elements": "O Si O O Si O O O Si O O O Si Si O O Si O O Si Si Si O O O O O O O Si Si O O Si O Si Si O Si O O O O O O O Si O O Si O Si O Si O Si O O O Si O O O Si O O Si Si O O O O O O Hf O O Hf O Hf O Hf O O Hf O O O O O O Hf O O Hf Hf O O Hf O Hf O O O O O O Hf Hf Hf O Hf O Hf Hf O Hf O O O O Hf O O O Hf Hf O O Hf O O O Hf O O Hf O O O Hf O O O Ta Ta O O O Ta O O O O Ta O O P O O Ta O O O Ta O O O O P O O", "tags": "1110100111100111100000000110110111001101000010001111101001101001000010112221222212112121221121211111221121111122211211221122122112221211122212211111111111111111111111111111", "positions_angstrom": [[1.754, 10.187, 19.043], [8.898, 8.769, 11.8], [5.999, 6.208, 9.16], [5.727, 4.44, 7.371], [2.958, 8.11, 11.061], [9.86, 3.636, 5.971], [4.069, 10.345, 7.71], [7.973, 7.88, 10.743], [1.81, 2.695, 13.292], [6.862, 3.855, 9.726], [5.728, 2.632, 14.512], [3.89, 1.062, 5.367], [5.192, 7.603, 6.155], [5.906, 1.104, 10.989], [0.911, 4.816, 10.036], [3.262, 5.69, 9.135], [1.676, 6.055, 9.32], [2.062, 2.992, 5.72], [9.553, 6.292, 6.129], [6.739, 4.906, 8.528], [4.602, 10.347, 6.164], [10.162, 10.208, 6.597], [0.714, 2.523, 7.907], [4.682, 3.587, 5.283], [3.867, 2.398, 7.626], [8.065, 9.639, 12.89], [1.088, 2.079, 14.631], [0.279, 1.008, 5.8], [8.779, 2.09, 9.098], [8.571, 8.706, 9.427], [3.622, 2.554, 6.006], [9.905, 7.976, 12.788], [4.524, 1.457, 11.766], [6.447, 9.549, 12.878], [6.201, 0.14, 6.332], [4.479, 6.776, 8.999], [10.305, 8.415, 14.31], [0.494, 2.102, 10.333], [4.22, 1.172, 8.652], [3.02, 1.114, 9.748], [7.399, 4.626, 5.395], [4.439, 8.884, 5.457], [8.222, 4.952, 7.842], [5.248, 6.187, 5.361], [5.641, 1.254, 9.387], [1.017, 6.368, 7.837], [5.783, 4.693, 5.778], [9.318, 7.638, 8.465], [1.076, 7.515, 14.697], [0.267, 3.623, 10.941], [2.059, 1.401, 12.363], [3.1, 0.769, 11.337], [0.295, 9.951, 14.335], [8.778, 4.847, 6.296], [6.085, 10.053, 11.383], [7.301, 9.563, 6.835], [8.658, 9.953, 6.056], [0.882, 3.695, 12.433], [1.69, 7.4, 10.29], [10.303, 7.266, 7.221], [7.244, 1.933, 11.328], [10.142, 0.188, 8.151], [4.367, 7.405, 7.526], [8.036, 2.912, 10.294], [7.586, 9.566, 8.437], [0.325, 8.695, 6.567], [10.347, 1.604, 8.918], [0.586, 2.57, 6.292], [9.159, 3.809, 11.042], [6.732, 8.081, 6.432], [9.508, 9.61, 10.497], [4.256, 7.92, 10.109], [8.766, 9.433, 22.702], [5.267, 6.71, 22.902], [1.768, 8.184, 24.288], [7.147, 8.071, 20.828], [3.509, 1.788, 24.711], [0.014, 0.348, 23.181], [5.26, 4.18, 22.705], [0.014, 5.596, 23.188], [10.47, 5.302, 20.99], [5.269, 8.183, 24.292], [3.509, 4.996, 20.936], [4.787, 2.228, 19.956], [7.015, 0.346, 23.189], [5.113, 7.579, 19.046], [7.013, 1.786, 24.716], [10.342, 2.722, 20.506], [0.017, 9.479, 24.655], [1.765, 6.709, 22.9], [1.745, 7.419, 19.365], [8.671, 4.003, 20.624], [1.764, 1.46, 22.896], [8.9, 8.132, 18.518], [8.761, 2.932, 24.292], [1.768, 8.976, 20.68], [4.34, 0.358, 17.22], [9.22, 4.939, 18.729], [6.779, 1.365, 19.478], [3.333, 5.925, 14.841], [1.761, 2.932, 24.289], [7.02, 9.479, 24.665], [5.456, 10.331, 19.282], [8.49, 3.945, 16.436], [3.516, 7.04, 24.711], [3.423, 10.449, 20.98], [7.055, 2.759, 20.924], [5.401, 4.008, 20.673], [0.225, 1.058, 19.106], [10.418, 6.675, 19.146], [0.013, 1.785, 24.712], [3.515, 5.596, 23.186], [8.766, 6.71, 22.901], [3.58, 0.783, 19.089], [1.878, 3.399, 17.437], [8.764, 1.463, 22.899], [1.516, 3.895, 20.643], [10.312, 8.043, 20.712], [3.519, 9.482, 24.663], [0.018, 7.037, 24.716], [1.886, 1.393, 17.19], [8.657, 9.24, 20.562], [5.272, 9.43, 22.706], [5.265, 1.459, 22.902], [7.023, 5.246, 20.997], [8.768, 8.183, 24.289], [7.014, 5.595, 23.19], [1.648, 4.846, 18.887], [0.026, 0.1, 20.926], [3.514, 0.346, 23.186], [7.004, 4.228, 24.666], [1.771, 9.431, 22.702], [3.016, 10.321, 15.139], [5.261, 2.934, 24.291], [8.626, 0.179, 18.892], [10.382, 2.852, 17.765], [5.332, 8.814, 20.598], [8.755, 4.182, 22.708], [7.018, 7.036, 24.717], [1.761, 4.181, 22.706], [3.554, 6.501, 19.273], [0.006, 4.228, 24.662], [3.51, 4.231, 24.663], [1.283, 4.545, 15.984], [4.721, 4.02, 14.678], [5.068, 9.952, 15.785], [7.187, 0.19, 21.101], [3.137, 3.411, 13.797], [4.941, 4.732, 18.719], [4.513, 6.995, 13.81], [9.143, 8.404, 15.503], [5.446, 5.383, 13.513], [6.919, 9.804, 16.629], [3.513, 7.848, 20.981], [8.708, 9.354, 17.093], [3.854, 3.454, 16.791], [10.289, 10.466, 16.951], [9.034, 3.679, 17.752], [3.092, 6.596, 17.31], [5.733, 4.807, 16.308], [1.746, 6.353, 16.068], [2.841, 9.668, 11.437], [8.268, 2.826, 18.825], [2.122, 2.33, 19.452], [1.359, 0.474, 15.544], [5.791, 10.426, 14.082], [3.25, 7.335, 12.463], [5.94, 8.038, 13.033], [0.333, 6.834, 17.22], [5.248, 3.901, 17.428], [6.048, 2.684, 17.77], [4.705, 8.173, 15.41]]}, "structure_after_r2SCAN": {"cell_angstrom": [10.5, 10.5, 30.0], "elements": "O Si O O Si O O O Si O O O Si Si O O Si O O Si Si Si O O O O O O O Si Si O O Si O Si Si O Si O O O O O O O Si O O Si O Si O Si O Si O O O Si O O O Si O O Si Si O O O O O O Hf O O Hf O Hf O Hf O O Hf O O O O O O Hf O O Hf Hf O O Hf O Hf O O O O O O Hf Hf Hf O Hf O Hf Hf O Hf O O O O Hf O O O Hf Hf O O Hf O O O Hf O O Hf O O O Hf O O O Ta Ta O O O Ta O O O O Ta O O P O O Ta O O O Ta O O O O P O O", "tags": "1110100111100111100000000110110111001101000010001111101001101001000010112221222212112121221121211111221121111122211211221122122112221211122212211111111111111111111111111111", "positions_angstrom": [[1.742, 9.712, 18.962], [8.877, 8.6, 11.777], [5.998, 6.207, 9.153], [5.727, 4.44, 7.371], [2.952, 8.037, 11.059], [9.86, 3.636, 5.971], [4.069, 10.345, 7.71], [7.926, 7.791, 10.688], [1.826, 2.522, 13.3], [6.887, 3.874, 9.741], [5.893, 2.486, 14.195], [3.89, 1.062, 5.367], [5.192, 7.603, 6.155], [5.924, 1.078, 10.988], [0.938, 4.789, 10.07], [3.264, 5.683, 9.131], [1.674, 6.03, 9.317], [2.062, 2.992, 5.72], [9.553, 6.292, 6.129], [6.739, 4.906, 8.528], [4.602, 10.347, 6.164], [10.162, 10.208, 6.597], [0.714, 2.523, 7.907], [4.682, 3.587, 5.283], [3.867, 2.398, 7.626], [8.05, 9.411, 12.918], [1.15, 1.804, 14.625], [0.279, 1.008, 5.8], [8.784, 2.094, 9.114], [8.543, 8.676, 9.422], [3.622, 2.554, 6.006], [9.872, 7.714, 12.696], [4.529, 1.357, 11.772], [6.433, 9.42, 12.823], [6.201, 0.14, 6.332], [4.479, 6.776, 8.999], [10.314, 8.079, 14.222], [0.509, 2.081, 10.33], [4.22, 1.172, 8.652], [3.022, 1.055, 9.744], [7.399, 4.626, 5.395], [4.439, 8.884, 5.457], [8.222, 4.952, 7.842], [5.248, 6.187, 5.361], [5.637, 1.267, 9.393], [1.017, 6.368, 7.837], [5.783, 4.693, 5.778], [9.318, 7.638, 8.465], [1.055, 7.14, 14.603], [0.297, 3.587, 10.974], [2.03, 1.27, 12.318], [3.112, 0.675, 11.32], [0.324, 9.611, 14.259], [8.778, 4.847, 6.296], [6.161, 10.027, 11.351], [7.301, 9.563, 6.835], [8.658, 9.953, 6.056], [0.925, 3.585, 12.474], [1.675, 7.383, 10.267], [10.303, 7.266, 7.221], [7.242, 1.934, 11.331], [10.142, 0.188, 8.151], [4.367, 7.405, 7.526], [8.049, 2.919, 10.315], [7.586, 9.566, 8.437], [0.325, 8.695, 6.567], [10.347, 1.604, 8.918], [0.586, 2.57, 6.292], [9.188, 3.782, 11.082], [6.732, 8.081, 6.432], [9.481, 9.523, 10.53], [4.258, 7.906, 10.113], [8.747, 8.894, 22.621], [5.247, 6.172, 22.82], [1.748, 7.646, 24.206], [7.144, 7.564, 20.732], [3.489, 1.25, 24.63], [-0.006, -0.191, 23.1], [5.24, 3.642, 22.624], [-0.006, 5.058, 23.107], [10.45, 4.795, 20.916], [5.249, 7.645, 24.211], [3.487, 4.49, 20.864], [4.781, 1.733, 19.878], [6.995, -0.192, 23.107], [5.111, 7.084, 18.965], [6.993, 1.247, 24.635], [10.324, 2.232, 20.412], [-0.003, 8.941, 24.573], [1.745, 6.171, 22.818], [1.743, 6.95, 19.272], [8.663, 3.504, 20.526], [1.744, 0.922, 22.814], [8.924, 7.691, 18.422], [8.741, 2.394, 24.211], [1.755, 8.489, 20.594], [4.362, 0.031, 17.145], [9.226, 4.467, 18.635], [6.772, 0.854, 19.38], [3.355, 5.671, 14.721], [1.742, 2.393, 24.207], [7.0, 8.941, 24.583], [5.42, 9.837, 19.189], [8.505, 3.499, 16.335], [3.497, 6.501, 24.63], [3.402, 9.96, 20.91], [7.05, 2.247, 20.817], [5.391, 3.5, 20.595], [0.225, 0.593, 19.029], [10.426, 6.206, 19.033], [-0.006, 1.246, 24.631], [3.495, 5.058, 23.105], [8.746, 6.172, 22.819], [3.553, 0.324, 19.021], [1.874, 2.976, 17.33], [8.744, 0.924, 22.818], [1.501, 3.418, 20.561], [10.305, 7.537, 20.627], [3.499, 8.944, 24.582], [-0.002, 6.499, 24.634], [1.91, 0.956, 17.141], [8.651, 8.732, 20.473], [5.252, 8.892, 22.625], [5.245, 0.92, 22.821], [7.007, 4.726, 20.914], [8.748, 7.645, 24.208], [6.994, 5.057, 23.108], [1.624, 4.382, 18.801], [0.02, -0.403, 20.847], [3.494, -0.192, 23.104], [6.985, 3.69, 24.585], [1.751, 8.893, 22.62], [3.046, 9.979, 15.048], [5.241, 2.396, 24.21], [8.629, -0.281, 18.829], [10.39, 2.4, 17.662], [5.329, 8.322, 20.509], [8.736, 3.644, 22.627], [6.999, 6.498, 24.636], [1.742, 3.642, 22.624], [3.547, 6.02, 19.199], [-0.013, 3.69, 24.581], [3.49, 3.693, 24.582], [1.307, 4.156, 15.884], [4.838, 3.793, 14.548], [5.126, 9.632, 15.741], [7.147, -0.333, 21.008], [3.202, 3.16, 13.779], [4.893, 4.242, 18.649], [4.52, 6.788, 13.713], [9.152, 8.029, 15.406], [5.506, 5.215, 13.414], [6.96, 9.466, 16.566], [3.506, 7.351, 20.902], [8.744, 8.942, 17.015], [3.857, 3.042, 16.661], [10.299, 10.07, 16.881], [9.03, 3.213, 17.652], [3.081, 6.142, 17.23], [5.762, 4.397, 16.276], [1.758, 5.958, 15.956], [2.862, 9.583, 11.464], [8.258, 2.356, 18.711], [2.111, 1.865, 19.385], [1.4, 0.136, 15.447], [5.79, 10.249, 14.075], [3.212, 7.175, 12.415], [5.843, 7.931, 12.897], [0.345, 6.428, 17.118], [5.227, 3.448, 17.34], [6.027, 2.229, 17.675], [4.772, 7.852, 15.374]]}, "run_times": ["melt and quench of 2 cells with the learned potential PET-MAD, 64 runs (172 atoms): 3,131 to 8,071 s each on 4 vCPUs (AMD EPYC).", "r²SCAN relaxation, 128 runs (172 atoms): 114 to 1,486 s each on 16 vCPUs (AMD EPYC, Intel Xeon).", "HSE06 single point, 4 runs (172 atoms): 612 to 1,026 s each on 16 vCPUs (AMD EPYC, Intel Xeon)."]}